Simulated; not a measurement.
{"material": "A free film of polar orthorhombic (Pca2₁) Hf0.5Zr0.5O2 with (010) faces, 4 layers of cations thick, at its crystal's own lattice, with 2 × (O replaced by 2 F) on each face of the cell", "series": ["A free film of polar orthorhombic (Pca2₁) Hf0.5Zr0.5O2 with (010) faces, 4 layers of cations thick, at its crystal's own lattice, with both faces ended alike. What changes is the ending.", "A free film of polar orthorhombic (Pca2₁) Hf0.5Zr0.5O2 with (010) faces, at its crystal's own lattice, with 2 × (O replaced by 2 F) on each face of the cell. What changes is the thickness.", "A free film of a compound in the phase polar orthorhombic (Pca2₁) with (010) faces, 4 layers of cations thick, at its crystal's own lattice, with 2 × (O replaced by 2 F) on each face of the cell. What changes is the compound.", "A free film of Hf0.5Zr0.5O2 with faces that come from the fluorite cube's {100}, 4 layers of cations thick, at its crystal's own lattice, with 2 × (O replaced by 2 F) on each face of the cell. What changes is the phase and its face."], "method": "Plane-wave PAW DFT in VASP 6.6.1, with static nuclei and a 600 eV cutoff, on a neutral periodic film of Hf4Zr4O12F8 with 14 Å of vacuum and a dipole correction. It was cut from the crystal's r²SCAN+rVV10 structure (indexed on a cell of 5.248, 5.039 and 5.061 Å at 90.0°, 90.2° and 90.0°), with a face of 5.061 × 5.248 Å at 90.2°. Hf and Zr fill alternate planes, which cross the film. Energies are on a 2×2 k-mesh that is shifted off Γ. Levels are on a 2×2 one with Γ, which can miss a band's edge, and so are HSE06's energies, as differences from r²SCAN+rVV10's. One-shot HSE06 is HSE06's energy and levels on r²SCAN+rVV10's orbitals, without self-consistency. There is no vibrational energy, substrate or electrode. The learned potential PET-MAD, with an electrostatic term of ours, relaxed 519 arrangements of a face on 1 cut of the crystal, with the inside held, and then 24 whole films. It also relaxed 21 starts made from the forms that like films take at another thickness or strain, in a smaller cell or in a like compound, or from its own with Hf and Zr exchanged. This film comes from such a start. With steps from PET-MAD, r²SCAN+rVV10 relaxed 7 structures, and this is the lowest that keeps the phase. The others ended +0.00, +0.00, +0.00, +0.00, +1.18 and +1.41 eV from it. No larger cell was searched, and no other phase unless this film or a like one fell into it. Every atom was free, with no symmetry. The other functionals' values are single points on that structure and on its crystal's. By our own marks, a film keeps its phase if at most a twentieth of its middle layers' bonds break, as few are new, and as vectors they lie within 0.35 Å of the crystal's on average. A bond that moves by over 1.2 Å counts as broken.", "known_errors": ["We have no measured energy for this sort of ending.", "The crystals' ionisation energies in HSE06, one-shot or self-consistent, against 9 from photoemission on oxides and GaN: 7% off on average (our mark is 10%), and 3 are too large in size; the changes between them are 71% off (mark 50%), and 24 of 27 go the right way. This missed our marks.", "A search with twice the effort, from another seed, found a lower form, by over 0.02 J/m², in 3 of 34 films with an ending or moved ions that keep their phase. The largest gain was 0.09 J/m², or 8% of their mean surface energy.", "The records give the forms so found, but a film with no such start may have missed as much.", "In PBEsol, Quantum ESPRESSO's energies for each area differ from VASP's by 1.1% on average, in 82 of our bare films.", "On average over the 306 of our bare Hf0.5Zr0.5O2 films that had both, one-shot HSE06 differs from self-consistent HSE06 by 0.2% in the energy for each area, +0.05 eV (+0.6%) in the ionisation energy and +0.13 eV (+2.4%) in the gap."], "doubts": ["Some of these results are doubtful; see the notes after them."], "thickness_at_the_crystal's_density_nm": 1.01, "r²SCAN+rVV10_phase": "Of the 40 bonds that its middle has as cut, it has broken 0, and it has made 0 new. As vectors they lie 0.05 Å from the crystal's. The coordination there is 6.8. So it keeps its phase.", "energies": {"about": "The film's energy over that of its crystal and the gases, for the area of its two faces, so it's their mean. The cell takes up 8 HF and gives off 4 H2O, as free molecules at 0 K.", "surface_energy_J_per_m2": {"r²SCAN+rVV10": -1.319, "r²SCAN": -1.462, "PBEsol": -1.21, "LDA": -1.367, "one-shot HSE06": -1.312, "HSE06": -1.315}, "the_compound's_usual_phase": "monoclinic (P2₁/c)", "the_film's_energy_over_that_phase's_crystal_and_the_gases_meV_per_cation": {"r²SCAN+rVV10": -507.9, "r²SCAN": -551.3, "PBEsol": -446.5, "LDA": -523.3, "one-shot HSE06": -477.5, "HSE06": -478.6}, "its_own_crystal's_part_of_that_meV_per_cation": {"r²SCAN+rVV10": 38.7, "r²SCAN": 54.6, "PBEsol": 55.2, "LDA": 43.3, "one-shot HSE06": 66.1, "HSE06": 66.5}, "coverage": "7.53 × (O replaced by 2 F) per nm²", "energy_of_the_change_from_the_bare_film_eV": {"for": "each (O replaced by 2 F)", "r²SCAN+rVV10": -2.902, "r²SCAN": -2.823, "PBEsol": -2.486, "LDA": -2.797, "one-shot HSE06": -2.591, "HSE06": -2.591, "methods_agree_on_the_sign": "yes"}}, "r²SCAN+rVV10_stress": {"about": "The film's stress beyond its crystal's, as the mean of its two faces. It's positive where a face would shrink, and x is along the cell's first axis.", "surface_stress_N_per_m": {"xx": 1.09, "yy": 0.2, "xy": -0.05}}, "r²SCAN+rVV10_polarisation": {"cations'_mean_shift_against_the_anions_along_x_y_and_the_normal_A": {"in_the_crystal": [-0.288, 0.015, 0.0], "in_the_film's_middle": [-0.269, 0.014, 0.0]}, "about_that_shift": "The film's is the crystal's, plus the mean change in each middle cation's offset from the centre of the 8 anions that are its nearest in the unstrained crystal.", "that_shift_in_the_middle_along_the_crystal's_as_percent_of_it": 93}, "levels_eV": {"the_top's_vacuum_over_the_bottom's": {"r²SCAN+rVV10": 0.0, "r²SCAN": 0.0, "PBEsol": 0.0, "LDA": 0.0, "HSE06": 0.0}, "about_the_edges": "Against the vacuum beside each face. The film's own edges are its last filled and first empty levels, wherever in the film they lie. The crystal's edges are those of the bulk, placed by the mean potential at the middle layers' cations, so they leave out surface states and confinement.", "the_film's_own_edges": {"r²SCAN+rVV10": {"top": {"ionisation_energy": 8.09, "electron_affinity": 3.4}, "bottom": {"ionisation_energy": 8.09, "electron_affinity": 3.4}, "gap": 4.69}, "one-shot HSE06": {"top": {"ionisation_energy": 8.85, "electron_affinity": 2.89}, "bottom": {"ionisation_energy": 8.85, "electron_affinity": 2.89}, "gap": 5.96}, "HSE06": {"top": {"ionisation_energy": 8.9, "electron_affinity": 3.03}, "bottom": {"ionisation_energy": 8.9, "electron_affinity": 3.03}, "gap": 5.87}}, "the_crystal's_edges": {"r²SCAN+rVV10": {"top": {"ionisation_energy": 8.14, "electron_affinity": 3.56}, "bottom": {"ionisation_energy": 8.14, "electron_affinity": 3.56}, "gap": 4.57}, "one-shot HSE06": {"top": {"ionisation_energy": 8.89, "electron_affinity": 3.1}, "bottom": {"ionisation_energy": 8.89, "electron_affinity": 3.1}, "gap": 5.8}, "HSE06": {"top": {"ionisation_energy": 8.94, "electron_affinity": 3.23}, "bottom": {"ionisation_energy": 8.94, "electron_affinity": 3.23}, "gap": 5.71}}, "change_in_the_crystal's_ionisation_energy_from_the_bare_film_as_the_faces'_mean": {"r²SCAN+rVV10": 0.43, "one-shot HSE06": 0.43, "HSE06": 0.47, "methods_agree_on_the_sign": "yes"}}, "r²SCAN+rVV10_structure": {"about": "Coordinations are Hoppe's effective ones, with their weighted bond lengths. An anion's charge is Bader's, with its hydrogens'. A face's anions are those down to 1.2 Å under its outer layer of cations.", "space_group_within_0.05_A": "Pc", "its_cut_leaves_two_like_faces": true, "the_crystal": {"coordination": 6.8, "bond_A": 2.139, "bader_charge_e": 2.67, "anions": ["4 O on 3 cations at 2.11 Å, -1.33 e", "4 O on 4 cations at 2.18 Å, -1.34 e"]}, "layers_of_cations_from_the_top": {"coordination": [6.9, 6.8, 6.8, 6.9], "bond_A": [2.099, 2.142, 2.142, 2.099], "bader_charge_e": [2.78, 2.68, 2.68, 2.78]}, "spacings_between_them_A": [2.689, 2.366, 2.689], "their_changes_from_the_crystal's_percent": [-0.2, 0.9, -0.2], "each_face's_anions_and_any_foreign_ones_inside": {"top": ["4 F on 2 cations at 2.11 Å, -0.74 e", "2 O on 3 cations at 2.10 Å, -1.32 e"], "bottom": ["4 F on 2 cations at 2.11 Å, -0.74 e", "2 O on 3 cations at 2.10 Å, -1.32 e"]}, "cell_A": [[5.061, 0.0, 0.0], [-0.019, 5.248, 0.0], [0.0, 0.0, 24.1]], "fractional_positions": {"F": "0.4531 0.3036 0.7104; 0.9556 0.1991 0.7103; 0.0167 0.7302 0.6938; 0.5127 0.7795 0.6932; 0.5126 0.2793 0.3069; 0.0166 0.2302 0.3062; 0.9556 0.6991 0.2897; 0.4531 0.8035 0.2896", "Hf": "0.2426 0.0367 0.6608; 0.2475 0.5336 0.5488; 0.2474 0.0336 0.4512; 0.2426 0.5366 0.3392", "Zr": "0.7438 0.4706 0.6606; 0.7480 0.9754 0.5494; 0.7480 0.4754 0.4506; 0.7438 0.9705 0.3394", "O": "0.5935 0.1402 0.6186; 0.0958 0.3599 0.6178; 0.1119 0.8667 0.5905; 0.6094 0.6314 0.5898; 0.0007 0.2340 0.5075; 0.4971 0.2746 0.5072; 0.4971 0.7746 0.4928; 0.0007 0.7340 0.4925; 0.6094 0.1313 0.4102; 0.1119 0.3666 0.4095; 0.0958 0.8598 0.3822; 0.5935 0.6401 0.3814"}}, "notes_on_the_results": {"doubts": ["It lies on another cut of the crystal than the one that breaks the fewest bonds, on which it ended higher or left its phase. Like films may lie on either cut, and a difference between them can be mainly due to that.", "The bare film that its change counts from lies on another cut of the crystal, so that change includes rearranging the film from one cut to the other.", "The bare film that its change counts from is only metastable, 0.34 J/m² over one that has left the phase, in r²SCAN+rVV10."]}, "run_times": ["a crystal's r²SCAN+rVV10 relaxation in VASP, with steps from PET-MAD, 2 runs (12 atoms): 255 to 281 s each on 16 vCPUs (AMD EPYC, Intel Xeon).", "a search of the faces with the learned potential PET-MAD, 5 runs (24 to 28 atoms): 116 to 283 s each on 16 vCPUs (AMD EPYC, Intel Xeon).", "a film's r²SCAN+rVV10 relaxation in VASP, with steps from PET-MAD, 12 runs (24 to 28 atoms): 221 to 2,249 s each on 16 vCPUs (AMD EPYC, Intel Xeon).", "relaxations with the learned potential PET-MAD, 10 runs (24 to 28 atoms): 22 to 68 s each on 8 vCPUs (AMD EPYC, Intel Xeon).", "a film's single points in VASP, in r²SCAN+rVV10, r²SCAN, PBEsol and the LDA, with Bader's charges by critic2, 2 runs (24 to 28 atoms): 233 to 302 s each on 16 vCPUs (AMD EPYC, Intel Xeon).", "a film's one-shot HSE06 single point in VASP, after one in r²SCAN+rVV10, 2 runs (24 to 28 atoms): 185 to 413 s each on 16 vCPUs (AMD EPYC).", "a film's HSE06 single point in VASP, after one in r²SCAN+rVV10, 2 runs (24 to 28 atoms): 1,160 to 1,400 s each on 16 vCPUs (AMD EPYC, Intel Xeon).", "a crystal's single points in VASP, in r²SCAN+rVV10, r²SCAN, PBEsol and the LDA, with Bader's charges by critic2 (12 atoms): 218 s on 8 vCPUs (AMD EPYC).", "a crystal's one-shot HSE06 single point in VASP, after one in r²SCAN+rVV10, 3 runs (12 atoms): 122 to 210 s each on 8 vCPUs (AMD EPYC).", "a crystal's HSE06 single point in VASP, after one in r²SCAN+rVV10 (12 atoms): 890 s on 16 vCPUs (AMD EPYC).", "a crystal's single points in VASP, in r²SCAN+rVV10, r²SCAN, PBEsol and the LDA, with Bader's charges by critic2, 2 runs (12 atoms): 169 to 322 s each on 16 vCPUs (AMD EPYC).", "a crystal's HSE06 single point in VASP, after one in r²SCAN+rVV10, 2 runs (12 atoms): 929 to 1,161 s each on 32 vCPUs (AMD EPYC).", "a molecule's r²SCAN+rVV10 relaxation in VASP, and its single points in the other functionals, 2 runs (2 to 3 atoms): 457 to 496 s each on 16 vCPUs (AMD EPYC)."]}